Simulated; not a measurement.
{"title": "Diffusion of Rh through HfC, by Hf vacancies", "series": ["Guests in HfC, on the Hf site", "Rh in conducting carbides, on a metal's site"], "method": "Plane-wave PAW DFT in our DFT code, in a neutral periodic cell of the ideal crystal, of fixed size, at 0 K, with no zero-point energy or spin–orbit coupling. The learned potentials PET-MAD-S 1.6 and PET-OMat-S 1.0 proposed starting structures, and give none of the values. r²SCAN relaxed them with quicker settings: a 2×2×2 k-mesh, a smearing of 0.2 eV, coarser grids, larger cores for a host's late metals, and plane waves that fade out around 390 eV. r²SCAN's energies are single points at those structures, on a 5×5×5 mesh (interpolated from a coarser one) with that cutoff at 450 eV and a search for lower electronic and magnetic states, and are extrapolated from a smearing of 0.1 eV to none. PBEsol, RPBE and optB86b-vdW gave single points on the coarse mesh, with spin only where r²SCAN has moments and with those structures stretched to each one's own lattice, and take r²SCAN's correction for the mesh.", "search": "As the barrier was high, each potential led a search of its own. In the one that is kept, the potential found 72 forms and tried 260 paths between them. Over both, r²SCAN made 71 relaxations, screened the saddles that could matter by single points, and made 44 climbing-image elastic bands, from bent starts. No saddle's vibrations were calculated. The search allows one vacancy, within 6.0 Å of the guest, and at most one host atom on a wrong site, so it leaves out clusters of vacancies. This is diffusion through the perfect lattice, while in a real film grain boundaries are often much faster.", "definitions": "The migration barrier is the highest saddle of the lowest path found on which the guest can travel without end, over the defect's lowest form. The pair has to travel as a whole, so the vacancy must also get round the guest, or leave it and come back. A binding energy is positive where the two attract. The activation energies are the highest saddle over the lone guest on its site, with and without the cost of making the vacancy, and hold at low temperature while few guests are paired. But where a vacancy costs less than the binding energy, most guests on these sites are paired in equilibrium, so the one with equilibrium vacancies counts from the pair, and equals the migration barrier. Clusters aren't allowed for. A guest that prefers another sort of site has to pay that difference too. A removed host atom goes to a reservoir at either of two limits. Each is where the host meets that pure element (hexagonal close-packed Hf; diamond) or, if that comes first, where the other element's vacancies cost nothing. Each method has its own limits, which are named as in r²SCAN. These are outer bounds, which ignore antisites, the host's other compounds and any that the guest would form. A relaxation volume is by how much the defect would swell a free crystal, and directions are on the conventional cell's three axes.", "known_errors": "Against measurements, the main method's activation energies with equilibrium vacancies, taken at a pure element's chemical potential or midway between the two and not at these records' narrower limits, were 51% off on average (2.25 eV, and at worst 101% too high, for Mo in MoSi₂) for 10 cases in TiC, ZrC, NbC, NiAl, MoSi₂, TiSi₂, CoSi₂ and TiN, and 9 were too high. That misses our mark for the values. The other functionals erred alike. The cell's size and the search's limits explain a part. The rest, which wasn't tested, is probably that real samples are off stoichiometry, and diffuse by clusters of defects or along boundaries. So diffusion in a real film may be many decades faster. The barrier wasn't checked apart from the other terms. In tests, a final mesh 1.6 times as dense moved 9 barriers by 0.01 eV on average (0.4% of their size, and 0.03 eV at most), and 21 vacancies' formation energies by 0.03 eV on average (1.4% of their size, and 0.13 eV at most). Cells of twice the size moved 14 barriers by 0.09 eV on average (3.0% of their size, and 0.39 eV at most), and 12 vacancies' formation energies by 0.07 eV on average (2.3% of their size, and 0.29 eV at most). VASP in our DFT code's place moved 7 barriers by 0.01 eV on average (0.3% of their size, and 0.02 eV at most), and 4 vacancies' formation energies by 0.01 eV on average (0.3% of their size, and 0.02 eV at most). The search can miss a lower path or form. Of 53 routes that a test searched again, twice as hard and with other potentials, 4 ended with a saddle or a resting form over 0.1 eV lower, and 2 with one that much higher, by up to 23% of the barrier. Binding energies are less sure in proportion. The denser mesh moved 7 of them by 0.03 eV on average (9% of their size, and 0.06 eV at most), and the larger cells moved 10 by 0.04 eV (10%, and 0.14 eV at most).", "host": {"name": "HfC", "structure": "rock salt", "space_group": "Fm-3m (225)", "r²SCAN lattice constants, Å": [4.641, 4.641, 4.641], "r²SCAN bulk modulus, GPa": 245, "supercell": "128 sites, at least 13.13 Å from their images", "formation energy, eV per atom": {"r²SCAN": -1.14, "PBEsol": -1.0, "RPBE": -0.97, "optB86b-vdW": -1.05}, "r²SCAN mean Bader charges, e": {"Hf": 2.07, "C": -2.07}, "r²SCAN chemical potentials, in eV from the pure elements'": {"Hf-rich (where C vacancies cost nothing)": {"Hf": -0.84, "C": -1.44}, "C-rich": {"Hf": -2.28, "C": 0.0}}}, "values": {"migration barrier, eV": {"r²SCAN": 4.77, "PBEsol": 4.41, "RPBE": 4.47, "optB86b-vdW": 4.47}, "vacancy's formation energy, eV": {"against pure Hf": {"r²SCAN": 9.13, "PBEsol": 9.01, "RPBE": 8.19, "optB86b-vdW": 9.04}, "Hf-rich (where C vacancies cost nothing)": {"r²SCAN": 8.29, "RPBE": 7.36, "optB86b-vdW": 8.36}, "C-rich": {"r²SCAN": 6.85, "RPBE": 6.24, "optB86b-vdW": 6.94}}, "activation energy with equilibrium vacancies, eV": {"Hf-rich (where C vacancies cost nothing)": {"r²SCAN": 11.71, "PBEsol": 11.2, "RPBE": 10.48, "optB86b-vdW": 11.46}, "C-rich": {"r²SCAN": 10.27, "PBEsol": 9.98, "RPBE": 9.36, "optB86b-vdW": 10.04}}, "the lone vacancy": "It rebuilds itself, which gains 0.72 eV in r²SCAN with the quicker settings. Empty or shared sites: Hf, C.", "binding energy of the lowest pair, eV": {"PBEsol": 1.42, "optB86b-vdW": 1.38}, "activation energy at a fixed concentration of vacancies, eV": {"r²SCAN": 3.42, "RPBE": 3.12, "optB86b-vdW": 3.1}, "the path's highest hop that moves the guest": {"in which": "the guest moves 2.55 Å", "its top over the lowest pair, eV": {"r²SCAN": 3.53, "PBEsol": 3.36, "RPBE": 3.23, "optB86b-vdW": 3.24}}, "directions": "That barrier is for travel in all three dimensions."}, "rates": {"about": "Each is log₁₀ of a rate in s⁻¹, as ν exp(−E/kT) with that functional's energy. ν is 3.3 THz, the frequency in a sine-shaped well of the limiting hop's r²SCAN height, length and mass. That leaves out the entropy and the number of equivalent hops, which can add two or more decades, and an error of 0.1 eV is 0.75 decades at 400 °C.", "one pair's passages over the highest saddle": {"100 °C": {"r²SCAN": -51.9, "PBEsol": -47.0, "RPBE": -47.9, "optB86b-vdW": -47.9}, "400 °C": {"r²SCAN": -23.2, "PBEsol": -20.5, "RPBE": -21.0, "optB86b-vdW": -21.0}, "800 °C": {"r²SCAN": -9.9, "PBEsol": -8.2, "RPBE": -8.5, "optB86b-vdW": -8.5}}}, "the lowest form, in r²SCAN": {"form": "The guest is on a site of Hf, 0.19 Å from its centre. Empty or shared sites: C (2.4 Å from the guest), Hf (3.5 Å from the guest). An atom of C (3.0 Å from the guest) lies off the sites, 1.34 Å from an atom of C.", "guest's nearest atoms' distances, Å": {"C": [2.19, 2.26, 2.31, 2.33, 2.36]}, "guest's Bader charge, e": 0.18, "guest's Bader volume, Å³": 17.2, "guest's moment, μB": 0.0, "relaxation volume, Å³": -3.0, "atoms around the guest (x y z from it, Å)": "C -0.03 2.19 0.12; C -0.03 -0.16 -2.25; C 2.30 -0.12 0.08; C -2.32 -0.15 0.14; C 0.10 -2.30 0.49; C 0.86 -2.36 1.59; Hf -0.03 2.16 -2.21; Hf 2.26 2.15 0.11; Hf -2.32 2.13 0.12; Hf 2.27 -0.14 -2.20; Hf -2.32 -0.16 -2.18; Hf -0.03 -2.45 -2.23; Hf -0.04 2.25 2.44; Hf 2.34 -0.10 2.40; Hf -2.36 -2.45 0.19; Hf -2.43 -0.19 2.43; Hf 2.44 -2.48 -0.04"}, "the highest saddle, in r²SCAN": {"on a hop in which": "an atom of Hf moves 3.36 Å and an atom of C moves 1.53 Å", "guest's nearest atoms' distances, Å": {"C": [2.21, 2.24, 2.24, 2.37, 2.42]}, "guest's Bader charge, e": 0.18, "guest's Bader volume, Å³": 17.4, "guest's moment, μB": 0.0, "relaxation volume, Å³": -1.1, "atoms around the guest (x y z from it, Å)": "C -2.21 -0.08 0.08; C 0.04 -0.06 -2.23; C 0.03 2.24 0.14; C 2.36 -0.05 0.11; C 0.13 -2.38 0.39; Hf 0.03 2.25 -2.19; Hf -2.24 2.20 0.18; Hf -2.26 -0.07 -2.20; Hf 2.32 2.23 0.13; Hf 2.35 -0.04 -2.21; Hf 0.05 -2.37 -2.21; Hf -0.40 -1.85 2.64; Hf -2.30 -2.36 0.17; Hf -0.01 2.31 2.46; Hf 2.41 -0.02 2.41; Hf 2.49 -2.34 -0.01; C 0.96 -2.95 1.47"}, "path": {"about": "Energies here are r²SCAN's with the quicker settings, over form A, which is the lowest with the final ones. These hops can be repeated without end, and each round advances the guest by 1.64 Å along [1 -1 0] on average.", "forms": {"A": {"energy, eV": 0.0, "form": "The guest is on a site of Hf, 0.19 Å from its centre. Empty or shared sites: C (2.4 Å from the guest), Hf (3.5 Å from the guest). An atom of C (3.0 Å from the guest) lies off the sites, 1.34 Å from an atom of C."}, "B": {"energy, eV": 2.13, "form": "The guest is on a site of Hf, 0.57 Å from its centre. Empty or shared sites: C (2.7 Å from the guest), Hf (3.3 Å from the guest). An atom of C (2.0 Å from the guest) lies off the sites, 1.51 Å from an atom of C."}, "C": {"energy, eV": 2.88, "form": "The guest lies off the sites, 0.94 Å from the nearest. Empty or shared sites: Hf (0.9 Å from the guest), C (1.8 Å from the guest), Hf (2.4 Å from the guest). An atom of C (1.9 Å from the guest) lies off the sites, 1.41 Å from an atom of C."}, "D": {"energy, eV": 0.34, "form": "The guest is on a site of Hf, 0.2 Å from its centre. Empty or shared sites: C (2.5 Å from the guest), Hf (3.4 Å from the guest). An atom of C (4.1 Å from the guest) lies off the sites, 1.34 Å from an atom of C."}, "E": {"energy, eV": 0.53, "form": "The guest is on a site of Hf, 0.21 Å from its centre. Empty or shared sites: C (2.5 Å from the guest), Hf (3.4 Å from the guest). An atom of C (4.4 Å from the guest) lies off the sites, 1.51 Å from an atom of C."}, "F": {"energy, eV": 0.41, "form": "The guest is on a site of Hf, 0.21 Å from its centre. Empty or shared sites: C (2.5 Å from the guest), Hf (3.4 Å from the guest)."}, "G": {"energy, eV": 0.38, "form": "The guest is on a site of Hf, 0.11 Å from its centre. Empty or shared sites: C (2.4 Å from the guest), Hf (3.4 Å from the guest). An atom of C (3.5 Å from the guest) lies off the sites, 1.5 Å from an atom of C."}}, "hops": [{"from": "A", "to": "B", "in which": "an atom of Hf moves 3.36 Å and an atom of C moves 1.53 Å", "top, eV": 4.7}, {"from": "B", "to": "C", "in which": "the guest moves 1.05 Å", "top, eV": 2.89}, {"from": "C", "to": "D", "in which": "the guest moves 2.55 Å", "top, eV": 3.51}, {"from": "D", "to": "E", "in which": "an atom of C moves 0.75 Å", "top, eV": 0.8}, {"from": "E", "to": "F", "in which": "an atom of C moves 0.74 Å", "top, eV": 0.78}, {"from": "F", "to": "G", "in which": "an atom of C moves 0.7 Å and an atom of C moves 0.58 Å", "top, eV": 0.7}, {"from": "G", "to": "A", "in which": "an atom of C moves 0.78 Å", "top, eV": 0.53}, {"from": "A", "to": "A", "in which": "an atom of C moves 2.5 Å and an atom of C moves 1.02 Å", "top, eV": 0.77}]}, "run_times": ["r²SCAN relaxation of the perfect supercell, in our DFT code (128 atoms): 133 s on 16 vCPUs (AMD EPYC).", "r²SCAN single points at the full cutoff, on the fine mesh with a search for lower electronic states, and on the coarse mesh, in our DFT code, 2 runs (127 to 128 atoms): 469 to 802 s each on 32 vCPUs (AMD EPYC, Intel Xeon).", "single points in PBEsol, RPBE, optB86b-vdW, in our DFT code, 2 runs (127 to 128 atoms): 216 to 237 s each on 8 vCPUs (AMD EPYC).", "relaxations of a reference crystal or molecule in each functional, in our DFT code, 8 runs (1 to 8 atoms): 5 to 24 s each on 8 vCPUs (AMD EPYC).", "a search for forms and paths with the learned potential PET-OMat-S 1.0, which only proposes structures (127 atoms): 3,435 s on 8 vCPUs (AMD EPYC).", "a stretch of the search for the lowest path, which is many r²SCAN relaxations and elastic bands, in our DFT code, 2 runs (127 atoms): 688 to 764 s each on one H100.", "a search for forms and paths with the learned potential PET-MAD-S 1.6, which only proposes structures (127 atoms): 5,778 s on 8 vCPUs (AMD EPYC).", "r²SCAN single points at the full cutoff, on the fine mesh with a search for lower electronic states, and on the coarse mesh, in our DFT code, 5 runs (127 to 128 atoms): 41 to 55 s each on one H100.", "single points in PBEsol, RPBE, optB86b-vdW, in our DFT code, 2 runs (127 to 128 atoms): 13 to 28 s each on one H100.", "a search for single sites' forms with the learned potential PET-OMat-S 1.0, which only proposes structures, 2 runs (127 to 128 atoms): 93 to 692 s each on 4 vCPUs (AMD EPYC).", "r²SCAN relaxations of one site, in our DFT code, 2 runs (127 to 128 atoms): 447 to 1,408 s each on 8 vCPUs (AMD EPYC, AMD EPYC 9755)."]}